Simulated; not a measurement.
{"formula": "PdSe4S2Br2", "space_group": "P-1", "property": "effective masses", "method": {"name": "r²SCAN+rVV10 without spin–orbit coupling or phonons, as the bare bands' conductivity masses, averaged over each edge's carriers at 300 K", "program": "The DFT code and BoltzTraP2 26.3.1", "known_error": "In our tests against HSE06 with spin–orbit coupling, r²SCAN's mean masses were 8% off for the electrons of 12 semiconductors and 13% off for the holes of nine, which were mostly too light."}, "notes": ["A carrier's mass is the harmonic mean over directions.", "The distance to the next band is the least at one k-point, among the states within 0.1 eV of the edge.", "Coordinates of k are in the reciprocal axes of the conventional cell."], "caution": "The crystal's structure or ground state is in some doubt; see the notes after the results.", "values": {"electron_mass_mₑ": 1.0, "electron_masses_by_direction_mₑ": {"at 19° from [1−10]": 0.4, "at 9° from [01−1]": 2.5, "at 31° from a": 14}, "electron_density_of_states_mass_mₑ": 2.8, "effective_density_of_conduction_states_at_300_K_per_cm3": 1.2e+20, "conduction_bottom_at": "zone-boundary point k = (0.5, 0.5, 0.5)", "distance_to_the_next_conduction_band_eV": 0.97, "hole_mass_mₑ": 2.3, "hole_masses_by_direction_mₑ": {"at 6° from the normal to the ac plane": 1.3, "at 25° from [101]": 2.7, "at 11° from [10−1]": 5.6}, "hole_density_of_states_mass_mₑ": 2.9, "effective_density_of_valence_states_at_300_K_per_cm3": 1.2e+20, "valence_top_at": "zone-boundary point k = (0.5, 0.5, 0.5)", "distance_to_the_next_valence_band_eV": 0.14}, "structure": {"cell": {"a": 4.294, "b": 7.616, "c": 8.101, "alpha": 64.29, "beta": 83.46, "gamma": 83.99}, "sites": [["Pd", "1a", 0, 0, 0], ["Se", "2i", 0.1492, 0.2321, 0.4816], ["Se", "2i", 0.1811, 0.7316, 0.2736], ["S", "2i", 0.0448, 0.5115, 0.7482], ["Br", "2i", 0.3946, 0.8591, 0.8392]], "relaxed_in": "r²SCAN+rVV10", "starting_structure": "a calculated one, made by putting other elements into a structure from the Materials Project or the Crystallography Open Database and relaxing it with the learned potential PET-OMat"}, "ground_state": {"method": "r²SCAN+rVV10", "program": "dft", "energy_above_hull_meV_per_atom": 28, "magnetic_order": "none"}, "notes_on_the_results": {"notes": ["The remaining notes are on the crystal's structure and ground state.", "The crystal's relaxation moved far from the starting structure.", "In our tests on compounds of Rh, Ir, Pd, Pt or Au with oxygen or a halogen, so narrow a gap in r²SCAN+rVV10 was typically 45 to 65% narrower than HSE06's, which may itself be too wide."]}, "run_times": {"this_property": ["r²SCAN+rVV10 single point with band energies, 5 runs (9 atoms, 48 k-points): from 7 s (bands at 282 k-points) to 17 s (bands at 320 k-points) on 16 vCPUs, summing to 61 s.", "r²SCAN+rVV10 single point with band energies (9 atoms, 48 k-points, bands at 1 k-point): 27 s on 4 vCPUs (Intel Xeon).", "BoltzTraP2, band interpolation and Boltzmann transport (9 atoms, 4 bands, 633 irreducible k-points): 8 s on 4 vCPUs (Intel Xeon).", "Together these used 19 vCPU-minutes."]}}